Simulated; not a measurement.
{"material": "amorphous SiO₂/largely crystalline HfO₂ with an oxide layer of 75% Na and 25% Tb", "family": "dipole layers between amorphous silica and largely crystalline hafnia", "design": {"dopant": "Na", "codopant": "Tb", "share": 25}, "added_cations_1e14_per_cm2": {"Na": 5.44, "Tb": 1.81}, "method": "Learned potentials made this structure. NEP89 quenched the two films, and PET-MAD relaxed them, and then, with every mass set to 25 u, melted the middle of the stack at 5000 K, held it at 3200 K for 4.5 ps, cooled it to 1400 K in 9 ps and then to 100 K, and relaxed it. r²SCAN in our DFT code at 500 eV (PAW, Γ point, dipole correction) then relaxed it for up to 12 steps, towards 0.12 eV/Å. Atoms tagged 0 stayed where the potentials put them, and those tagged 2 moved as one body. The undoped stacks' and crystalline oxides' values were calculated beforehand in our DFT code, with the same PAW files. A threshold shift is the vacuum step of a blank, which is the same stack with a layer of HfO₂, less this stack's. The learned potential is poor for open 4f shells, so it melted Y in place of Tb, and only the DFT relaxation tells the two apart. There Tb is trivalent, with its 4f electrons held in the core, so their levels are left out of the gap.", "check_against_measurements": "This method missed its check: for six elements, differences between mean shifts were 0.32 V off, where 0.25 was allowed and predicting no change gives 0.44. That supports a large change's direction, and not its size. The other quantities are unchecked. No measured shift was compared for Na. No measured shift was compared for Tb.", "limits": "There is no silicon channel, gate metal or fixed charge, and the layer was put at the interface by hand. The potentials have no explicit long-range electrostatics. PET-MAD's energies favour large dipoles more than r²SCAN's do, so it probably exaggerates differences between layers. The slab's free faces can set its gap. The melt's height is fixed by an assumed volume for each oxide, which the added thickness mostly repeats.", "note": "This is one small glass. Its step scatters from glass to glass by 0.6 to 1.2 V, depending on the layer, so only the mean of many is a prediction. A state's shares are as our DFT code divides it among the atoms, and another division would give other shares.", "caution": "Some of these results are doubtful; see the notes after them.", "zero_of_the_shifts": "The blank only adds HfO₂ to HfO₂, which should shift nothing, yet its vacuum step lies 0.26 ± 0.05 V from that of the stack with no layer, for an unknown cause. So the zero of these shifts is unsure by about that much, and those from the blank were mostly more negative than the measured ones.", "threshold_shift_of_all_cells_V": {"mean": -1.317, "standard_error": 0.083, "cells": 126, "mean_from_the_stack_with_no_layer": -1.059}, "r2SCAN": {"vacuum_step_hafnia_less_silica_eV": 0.119, "slab_gap_eV": 3.974, "highest_filled_state_shares": {"Si": 0.0, "O": 0.93, "Hf": 0.05, "Na": 0.01, "Tb": 0.0}, "lowest_empty_state_shares": {"Si": 0.36, "O": 0.61, "Hf": 0.0, "Na": 0.03, "Tb": 0.0}, "threshold_shift_V": -0.74, "largest_force_left_eV_per_angstrom": 0.067, "dopants": {"Na": {"effective_coordination_number": 4.55, "oxygen_bond_angstrom": 2.41, "share_of_its_oxygens_on_Si": 0.6, "share_of_its_oxygens_on_Hf": 0.48}, "Tb": {"effective_coordination_number": 4.69, "oxygen_bond_angstrom": 2.246, "share_of_its_oxygens_on_Si": 0.56, "share_of_its_oxygens_on_Hf": 0.56}}, "Si_O_Si_bridges": 44, "oxygens_on_one_Si": 8, "O_O_bonds": 0}, "structure_from_the_learned_potentials": {"cell_angstrom": [10.5, 10.5, 29.0], "elements": "Si O O Si Si O O O O Si O O O Si O Si O Si O O O O Si O Si Si Si Si O O Si O O O Si Si Si Si O O O O Si O O O Si O O O O O O O O Si O O O O O O O O O Si O Si O Si O Si O O O Hf O O Hf O Hf Hf Hf O O Hf Hf O Hf O O O Hf O Hf O O O O O Hf Hf O O Hf O Hf O O O O O O Hf Hf O O Hf O O O O O Hf O Hf O O O Hf O Hf O O O Hf Hf O O Hf O O O O O Na O Na Tb O Tb O Na Na Na Na O O", "tags": "01111010111010101101110001110011001101001000010100111111110111100010000121221121212121122221121111212221221111211112212212112222221221121211212111111111111111", "positions_angstrom": [[6.169, 8.598, 8.752], [0.087, 0.654, 12.274], [9.725, 3.188, 9.972], [9.053, 0.518, 11.752], [8.163, 3.185, 13.018], [3.147, 6.063, 6.993], [2.15, 5.445, 16.127], [7.966, 6.501, 6.249], [5.459, 8.148, 10.164], [7.586, 9.13, 13.586], [4.853, 4.254, 13.908], [3.481, 0.656, 8.413], [7.069, 4.293, 12.499], [1.668, 5.991, 7.683], [7.165, 10.364, 14.484], [1.436, 3.488, 6.384], [3.548, 6.34, 18.375], [0.817, 0.369, 13.692], [7.749, 8.847, 8.943], [2.063, 4.344, 13.777], [5.019, 1.3, 10.423], [1.721, 7.428, 11.706], [9.06, 3.06, 6.729], [9.16, 4.525, 7.374], [2.323, 1.757, 8.6], [10.409, 4.019, 11.191], [5.441, 4.668, 12.528], [0.87, 6.98, 10.419], [2.502, 4.258, 5.371], [5.231, 5.897, 5.593], [8.711, 7.748, 9.766], [9.505, 4.001, 12.538], [0.892, 1.212, 9.122], [1.892, 6.64, 9.163], [5.332, 7.816, 11.758], [2.086, 2.966, 12.937], [6.396, 6.218, 6.737], [2.54, 8.13, 12.889], [6.425, 4.864, 7.674], [9.197, 1.808, 7.763], [8.113, 2.876, 14.58], [5.918, 7.503, 7.592], [6.14, 3.351, 7.097], [2.119, 2.193, 7.048], [5.834, 2.175, 8.167], [3.02, 2.813, 9.652], [3.899, 4.96, 6.02], [3.948, 8.567, 12.266], [10.445, 3.09, 5.789], [4.702, 3.563, 6.348], [2.802, 7.043, 14.101], [3.436, 2.299, 12.316], [7.957, 6.948, 10.892], [0.164, 5.558, 10.816], [5.277, 6.219, 12.014], [4.107, 2.584, 10.863], [4.991, 3.914, 11.094], [9.081, 0.618, 10.136], [7.493, 2.953, 6.214], [0.372, 6.454, 14.346], [6.35, 8.432, 12.833], [10.263, 8.164, 10.239], [10.274, 0.062, 14.885], [9.209, 6.753, 8.581], [0.376, 6.528, 6.762], [5.028, 0.92, 8.831], [8.548, 9.607, 12.337], [9.854, 1.72, 9.245], [5.696, 10.062, 8.331], [9.309, 6.097, 7.132], [1.32, 4.409, 7.744], [1.79, 5.754, 14.586], [7.361, 10.241, 21.812], [6.928, 8.625, 17.706], [2.108, 2.506, 23.577], [5.612, 3.877, 22.102], [3.08, 0.6, 16.106], [4.243, 0.825, 18.943], [3.863, 6.461, 23.205], [2.165, 8.83, 19.831], [2.111, 3.876, 22.104], [7.8, 7.175, 16.474], [9.11, 9.128, 22.104], [5.659, 9.03, 20.008], [5.614, 5.316, 23.628], [7.343, 7.801, 19.554], [0.182, 2.096, 19.074], [7.36, 7.716, 21.62], [0.363, 6.462, 23.205], [0.358, 7.714, 21.62], [9.111, 7.757, 23.578], [8.99, 2.195, 17.865], [1.92, 5.117, 18.178], [5.613, 0.066, 23.627], [2.548, 10.436, 17.773], [5.582, 3.557, 19.917], [9.122, 3.574, 19.925], [0.352, 0.123, 18.652], [2.108, 7.756, 23.58], [8.1, 6.278, 18.504], [2.11, 9.126, 22.106], [7.363, 6.462, 23.204], [3.856, 7.714, 21.621], [7.17, 0.68, 19.33], [0.361, 1.213, 23.202], [0.361, 10.24, 21.814], [0.266, 8.457, 18.807], [8.725, 5.431, 16.108], [5.964, 6.198, 16.602], [2.071, 1.882, 18.459], [0.357, 2.464, 21.618], [6.319, 1.049, 16.699], [2.139, 3.948, 19.954], [5.832, 10.337, 18.141], [7.388, 2.56, 19.436], [9.111, 0.066, 23.628], [3.855, 2.464, 21.619], [3.696, 2.65, 19.464], [0.363, 4.992, 21.815], [2.112, 0.065, 23.628], [1.523, 8.747, 17.103], [5.608, 2.507, 23.573], [0.428, 3.765, 17.758], [5.464, 5.175, 18.252], [2.114, 5.314, 23.629], [3.862, 1.213, 23.203], [9.108, 2.507, 23.574], [3.862, 4.991, 21.814], [5.609, 7.757, 23.576], [9.112, 3.878, 22.102], [4.158, 9.032, 17.823], [7.362, 1.214, 23.201], [3.86, 10.24, 21.814], [9.084, 8.755, 19.949], [1.593, 1.786, 13.957], [5.611, 9.128, 22.103], [3.976, 7.904, 19.508], [7.357, 2.466, 21.617], [5.676, 6.511, 19.697], [9.054, 4.593, 17.834], [9.112, 5.316, 23.628], [7.076, 3.895, 17.857], [7.362, 4.993, 21.812], [0.536, 6.404, 18.65], [9.473, 8.2, 17.127], [8.979, 6.319, 12.902], [3.921, 3.868, 17.851], [6.954, 5.121, 10.066], [0.221, 8.392, 15.425], [8.304, 7.992, 14.558], [8.298, 1.155, 15.888], [1.24, 3.235, 11.599], [4.965, 0.598, 14.827], [2.793, 2.85, 15.989], [3.858, 7.328, 16.243], [6.494, 4.217, 15.447], [8.127, 1.772, 12.215], [1.708, 9.432, 13.554]]}, "structure_after_r2SCAN": {"cell_angstrom": [10.5, 10.5, 29.0], "elements": "Si O O Si Si O O O O Si O O O Si O Si O Si O O O O Si O Si Si Si Si O O Si O O O Si Si Si Si O O O O Si O O O Si O O O O O O O O Si O O O O O O O O O Si O Si O Si O Si O O O Hf O O Hf O Hf Hf Hf O O Hf Hf O Hf O O O Hf O Hf O O O O O Hf Hf O O Hf O Hf O O O O O O Hf Hf O O Hf O O O O O Hf O Hf O O O Hf O Hf O O O Hf Hf O O Hf O O O O O Na O Na Tb O Tb O Na Na Na Na O O", "tags": "01111010111010101101110001110011001101001000010100111111110111100010000121221121212121122221121111212221221111211112212212112222221221121211212111111111111111", "positions_angstrom": [[6.169, 8.598, 8.752], [0.014, 0.765, 12.17], [9.733, 3.203, 9.939], [8.969, 0.618, 11.7], [8.169, 3.27, 12.989], [3.147, 6.063, 6.993], [1.996, 5.636, 15.976], [7.966, 6.501, 6.249], [5.44, 8.126, 10.13], [7.482, 9.268, 13.504], [4.909, 4.158, 13.855], [3.481, 0.656, 8.413], [7.106, 4.414, 12.463], [1.668, 5.991, 7.683], [7.04, 10.488, 14.41], [1.436, 3.488, 6.384], [3.329, 6.64, 18.24], [0.765, 0.488, 13.584], [7.749, 8.847, 8.943], [2.109, 4.469, 13.666], [5.025, 1.31, 10.418], [1.698, 7.491, 11.642], [9.06, 3.06, 6.729], [9.16, 4.525, 7.374], [2.323, 1.757, 8.6], [10.414, 4.072, 11.137], [5.459, 4.694, 12.501], [0.842, 7.021, 10.384], [2.502, 4.258, 5.371], [5.231, 5.897, 5.593], [8.704, 7.76, 9.759], [9.538, 4.018, 12.493], [0.892, 1.212, 9.122], [1.892, 6.64, 9.163], [5.272, 7.84, 11.728], [2.09, 3.074, 12.852], [6.396, 6.218, 6.737], [2.494, 8.259, 12.794], [6.425, 4.864, 7.674], [9.197, 1.808, 7.763], [8.142, 2.972, 14.546], [5.918, 7.503, 7.592], [6.14, 3.351, 7.097], [2.119, 2.193, 7.048], [5.834, 2.175, 8.167], [3.058, 2.833, 9.604], [3.899, 4.96, 6.02], [3.902, 8.65, 12.152], [10.445, 3.09, 5.789], [4.702, 3.563, 6.348], [2.745, 7.186, 14.014], [3.431, 2.345, 12.271], [7.938, 6.963, 10.875], [0.109, 5.613, 10.754], [5.198, 6.249, 12.037], [4.131, 2.617, 10.831], [5.036, 3.935, 11.054], [9.004, 0.652, 10.084], [7.493, 2.953, 6.214], [0.307, 6.538, 14.085], [6.285, 8.488, 12.772], [10.245, 8.212, 10.19], [10.214, 0.156, 14.75], [9.209, 6.753, 8.581], [0.376, 6.528, 6.762], [5.028, 0.92, 8.831], [8.434, 9.719, 12.249], [9.854, 1.72, 9.245], [5.696, 10.062, 8.331], [9.309, 6.097, 7.132], [1.32, 4.409, 7.744], [1.721, 5.889, 14.415], [7.195, 10.618, 21.61], [6.76, 9.09, 17.48], [1.941, 2.882, 23.376], [5.445, 4.254, 21.901], [2.986, 0.871, 15.918], [3.977, 1.113, 18.764], [3.697, 6.837, 23.004], [1.981, 9.145, 19.648], [1.944, 4.252, 21.903], [7.593, 7.529, 16.349], [8.944, 9.504, 21.903], [5.433, 9.423, 19.809], [5.447, 5.692, 23.427], [7.137, 8.31, 19.372], [0.034, 2.432, 18.916], [7.193, 8.092, 21.419], [0.197, 6.839, 23.004], [0.192, 8.091, 21.419], [8.944, 8.133, 23.377], [8.818, 2.224, 17.879], [1.762, 5.387, 18.002], [5.446, 0.442, 23.426], [2.363, 10.733, 17.568], [5.407, 3.918, 19.715], [9.003, 3.966, 19.721], [0.267, 0.398, 18.434], [1.942, 8.132, 23.379], [7.93, 6.806, 18.366], [1.944, 9.503, 21.905], [7.196, 6.838, 23.003], [3.689, 8.091, 21.42], [6.768, 1.079, 19.193], [0.195, 1.589, 23.001], [0.194, 10.616, 21.613], [0.078, 8.837, 18.628], [8.662, 5.861, 16.043], [5.804, 6.52, 16.44], [1.9, 2.22, 18.218], [0.191, 2.84, 21.417], [6.189, 1.484, 16.511], [1.967, 4.251, 19.754], [5.58, 10.734, 17.894], [7.258, 2.915, 19.235], [8.944, 0.442, 23.427], [3.688, 2.84, 21.418], [3.538, 2.958, 19.272], [0.196, 5.368, 21.614], [1.945, 0.441, 23.427], [1.389, 8.952, 16.941], [5.442, 2.884, 23.372], [0.23, 4.044, 17.585], [5.31, 5.501, 18.106], [1.947, 5.69, 23.428], [3.695, 1.59, 23.002], [8.942, 2.884, 23.373], [3.695, 5.367, 21.613], [5.442, 8.133, 23.375], [8.945, 4.254, 21.901], [3.982, 9.335, 17.629], [7.195, 1.59, 23.0], [3.694, 10.616, 21.613], [8.906, 9.199, 19.758], [1.5, 1.926, 13.838], [5.444, 9.504, 21.902], [3.792, 8.24, 19.316], [7.19, 2.843, 21.416], [5.517, 6.916, 19.465], [9.047, 5.201, 17.848], [8.946, 5.692, 23.427], [7.041, 4.352, 17.77], [7.196, 5.369, 21.611], [0.21, 6.598, 18.378], [9.288, 8.637, 16.964], [8.855, 6.361, 12.91], [3.772, 4.181, 17.674], [7.04, 5.09, 10.068], [0.089, 8.468, 15.284], [8.253, 8.152, 14.43], [8.245, 1.228, 15.883], [1.296, 3.358, 11.486], [4.916, 1.19, 14.596], [2.596, 3.098, 15.909], [3.697, 7.654, 16.098], [6.527, 4.31, 15.468], [8.048, 1.879, 12.149], [1.672, 9.573, 13.407]]}, "notes_on_the_results": {"known_limit": "Where our DFT code holds a lanthanide's 4f shell in the core, it uses pslibrary's PAW files with an added f projector. That projector was set by agreement with VASP, so a repeat in VASP isn't wholly independent. "}, "run_times": ["melt and quench of 2 cells with the learned potential PET-MAD, 64 runs (158 atoms): 2,491 to 6,196 s each on 4 vCPUs (AMD EPYC, Intel Xeon).", "r²SCAN relaxation in our DFT code, 127 runs (158 atoms): 100 to 1,220 s each on 16 vCPUs (AMD EPYC, Intel Xeon).", "HSE06 single point in our DFT code, 4 runs (158 atoms): 748 to 918 s each on 16 vCPUs (Intel Xeon)."]}